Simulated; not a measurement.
{"material": "5 layers of WS₂, stacked as AbA BcB CbC AcA CaC", "series": ["5 layers of WS₂: the stacking changes"], "method": "Plane-wave PAW DFT in VASP, with static nuclei and a dipole correction, for a free-standing stack. It's relaxed in r²SCAN+rVV10 at 380 eV and 12×12 k-points, and again in each of rev-vdW-DF2, optB86b-vdW and LDA, on that method's own lattice. The lattice is the lone layer's. HSE06-D3(BJ) gives single points on the r²SCAN+rVV10 structures, at 350 eV and 6×6 k-points. Levels are generalised Kohn–Sham ones, on the mesh and the lines of symmetry, or for HSE06 on its mesh and at the main method's edges and valleys. Spin–orbit coupling is left out unless it's named, and starts with spin were tried in r²SCAN+rVV10. Each layer's type of structure is assumed, and it may never have been made in that form. The stacking is chosen, and keeps its threefold symmetry. It needn't be the lowest. The FFT grids are set by hand, so that compared runs share them, and VASP warns wherever one is under its accurate size.", "definitions": "A stacking's letters are its planes' sites from the bottom, with capitals for the anions and a space between layers. Two layers are parallel if the sites run the same way from the first plane of each to its second. The binding energy is against the layers alone on the same lattice, per area of one interface, and a spacing is between the facing planes of atoms. The potential's step is the electrostatic potential in the vacuum above less that below, and so is positive where the dipole points up. An electron's vacuum level is that much higher below than above. The polarisation is the dipole per area, which is ε₀ times the step. The moved electrons are those that cross the middle of a gap as the layers are put together.", "known_errors": ["Against measurements, r²SCAN+rVV10's mean absolute error, as a share of their mean, is 16% for the steps of BN's and four dichalcogenides' parallel stacks of 2 to 6 layers (chiefly Wang et al., arXiv:2108.07659, and Cao et al., arXiv:2407.20303; 14 values, mostly too low; 18% in changes between like cases, with 13 of 16 the right way; mark met); 0.3% for hexagonal layers' lattice constants, against their bulk crystals' (11 values, mostly too high; 2.2% in changes between like cases, with 53 of 53 the right way; mark met); 1.6% for the distances between layers' middles, against their bulk crystals' (13 values, mostly too high; 3.4% in changes between like cases, with 67 of 67 the right way; mark met). The marks are our own, and were set beforehand.", "r²SCAN+rVV10's steps are 10% off measured ones in bilayers and 20% in thicker stacks, for BN and dichalcogenides. It puts MoS₂'s above those of WS₂, MoSe₂ and WSe₂, where the one study of all four puts it lowest.", "The LDA has no long-range dispersion. Its binding energies in an early sample of bilayers differ from r²SCAN+rVV10's by 34% (144 cases, mostly below, and 50% at worst).", "Band edges and gaps weren't checked against measurements. These methods' gaps, HSE06's included, are usually under a free layer's quasiparticle gap."], "layers": [{"layer": "WS₂", "structure": "trigonal prismatic (H)", "r²SCAN+rVV10": {"own_lattice_constant_A": 3.173, "strain_percent": 0.0, "size_of_its_own_step_V": 0.0}}], "each_layer_against_the_one_below": ["parallel", "antiparallel", "parallel", "antiparallel"], "lattice_constant_A": {"r²SCAN+rVV10": 3.173, "rev-vdW-DF2": 3.17, "optB86b-vdW": 3.168, "LDA": 3.131}, "binding_energy_meV_per_A2": {"r²SCAN+rVV10": 22.53, "LDA": 12.39}, "spacings_from_the_bottom_A": {"r²SCAN+rVV10": [3.126, 3.124, 3.117, 3.134], "rev-vdW-DF2": [3.051, 3.055, 3.05, 3.056], "optB86b-vdW": [3.067, 3.073, 3.066, 3.075], "LDA": [2.936, 2.951, 2.942, 2.949]}, "potential's_step_mV": {"r²SCAN+rVV10": 1.2, "rev-vdW-DF2": 0.1, "optB86b-vdW": 0.1, "LDA": -0.9, "HSE06-D3(BJ)": 1.1}, "methods_agree_on_its_sign": "too small to tell", "polarisation_pC_per_m": {"r²SCAN+rVV10": 0.011, "rev-vdW-DF2": 0.001, "optB86b-vdW": 0.001, "LDA": -0.008, "HSE06-D3(BJ)": 0.01}, "rise_of_the_mean_potential_at_the_atoms_from_each_layer_to_the_next_mV": {"r²SCAN+rVV10": [-47.1, 0.3, 54.9, -7.2], "rev-vdW-DF2": [-52.4, 0.1, 60.6, -8.3], "rev-vdW-DF2 with spin–orbit coupling": [-51.9, 0.0, 60.1, -8.3], "optB86b-vdW": [-49.8, 0.1, 57.0, -7.4], "LDA": [-67.0, -0.1, 78.1, -12.2], "HSE06": [-42.2, 0.2, 49.4, -6.5]}, "electrons_moved_up_across_each_gap_1e12_per_cm2": {"r²SCAN+rVV10": [1.66, 0.0, -1.69, 0.11]}, "gap_eV": {"r²SCAN+rVV10": 1.236, "rev-vdW-DF2": 1.062, "rev-vdW-DF2 with spin–orbit coupling": 0.979, "optB86b-vdW": 1.095, "LDA": 0.934, "HSE06": 1.691}, "valence_and_conduction_edges_against_the_vacuum_above_eV": {"r²SCAN+rVV10": [-5.287, -4.051], "rev-vdW-DF2": [-5.322, -4.26], "rev-vdW-DF2 with spin–orbit coupling": [-5.317, -4.337], "optB86b-vdW": [-5.295, -4.2], "LDA": [-5.231, -4.296], "HSE06": [-5.495, -3.803]}, "their_places": {"r²SCAN+rVV10": ["Γ, with 6%, 31%, 40%, 20% and 3% on the layers from the bottom", "0.53 of the way from Γ to K, with 6%, 16%, 26%, 35% and 17% on the layers from the bottom"], "rev-vdW-DF2 with spin–orbit coupling": ["Γ, with 6%, 32%, 40%, 19% and 3% on the layers from the bottom", "0.53 of the way from Γ to K, with 1%, 7%, 31%, 50% and 11% on the layers from the bottom"], "HSE06": ["Γ, with 6%, 30%, 40%, 21% and 4% on the layers from the bottom", "K, with 0%, 0%, 0%, 100% and 0% on the layers from the bottom"]}, "r²SCAN+rVV10_structure": {"cell_A": [[2.7482, -1.5867, 0.0], [2.7482, 1.5867, 0.0], [0.0, 0.0, 43.0]], "fractional_positions": {"S": "0.0000 0.0000 0.1727; 0.0000 0.0000 0.2455; 0.3333 0.3333 0.3182; 0.3333 0.3333 0.3910; 0.6667 0.6667 0.4636; 0.6667 0.6667 0.5364; 0.0000 0.0000 0.6089; 0.0000 0.0000 0.6817; 0.6667 0.6667 0.7546; 0.6667 0.6667 0.8274", "W": "0.3333 0.3333 0.2091; 0.6667 0.6667 0.3546; 0.3333 0.3333 0.5000; 0.6667 0.6667 0.6453; 0.0000 0.0000 0.7910"}}, "run_times": ["r²SCAN+rVV10 relaxation in VASP, 3 runs (3 atoms): 62 to 98 s each on 8 vCPUs (AMD EPYC).", "r²SCAN+rVV10 relaxation in VASP (15 atoms): 1,278 s on 16 vCPUs (AMD EPYC).", "r²SCAN+rVV10 single point and bands in VASP (15 atoms): 424 s on 32 vCPUs (AMD EPYC).", "rev-vdW-DF2 relaxation in VASP, 3 runs (3 to 15 atoms): 80 to 394 s each on 8 vCPUs (AMD EPYC).", "rev-vdW-DF2 single point and bands in VASP (15 atoms): 333 s on 16 vCPUs (AMD EPYC).", "rev-vdW-DF2 single point and bands with spin–orbit coupling in VASP (15 atoms): 1,323 s on 32 vCPUs (AMD EPYC).", "optB86b-vdW relaxation in VASP, 3 runs (3 to 15 atoms): 68 to 857 s each on 8 vCPUs (AMD EPYC).", "optB86b-vdW single point and bands in VASP (15 atoms): 264 s on 16 vCPUs (Intel Xeon).", "LDA relaxation in VASP, 3 runs (3 to 15 atoms): 35 to 952 s each on 8 vCPUs (AMD EPYC).", "LDA single point and bands in VASP (15 atoms): 243 s on 16 vCPUs (AMD EPYC).", "r²SCAN+rVV10 single points with spin in VASP (15 atoms): 1,857 s on 16 vCPUs (AMD EPYC).", "r²SCAN+rVV10 single points of the layers, together and alone, in VASP (15 atoms): 488 s on 16 vCPUs (AMD EPYC).", "HSE06-D3(BJ) single point in VASP (15 atoms): 1,191 s on 32 vCPUs (AMD EPYC)."]}